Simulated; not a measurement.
{"material": "amorphous Ga₀.₉B₀.₁O₁.₅ on GaN", "family": "amorphous insulators on GaN and silicon carbide", "design": {"channel": "GaN", "host": "Ga", "guest": "B", "share": 0.1, "nitrogen": 0}, "what": "one periodic stack of amorphous Ga₀.₉B₀.₁O₁.₅ and GaN(0001), with two interfaces", "formula": "Ga167B5H18N120O87", "method": "Quenched from the melt with the learned potential PET-MAD, and partly relaxed in r²SCAN with the channel's inner planes held. The barriers use this stack's line-up, HSE06 edges for the channel, and dielectric-dependent PBE0 edges for the vibrating glass. The channel is two mirrored halves, whose backs are capped with hydrogen and face each other across a gap.", "check_against_measurements": {"summary": "Barriers for holes were compared with 18 photoemission values from three groups, mostly of simple oxides on GaN. A change of insulator within one group's values was 0.63 eV off, against 1.03 eV for predicting no change, but among the metal oxides alone it was hardly better than predicting no change. Barriers for electrons failed the same check (1.6 eV off, no better than no change), and oxynitrides, the interface's own dipole and the other properties are unchecked.", "properties": {"barrier for holes": {"bar": "missed, with an error in a change of 0.63 eV, where 0.5 was allowed and predicting no change gives 1.03", "least_change_taken_as_resolved": "0.65 eV"}}, "failed": {"barrier for electrons": "an error in a change of 1.63 eV, against a bar of 0.50 and 1.60 for predicting no change"}}, "known_limit": "Against 12 measured cases on GaN and SiC, ten of this method's conduction edges were within about 0.8 eV, as often high as low. MgO's was about 3 eV too low, and that of an oxide of Al and Ti 1.5 eV too high. So a change in the barrier for electrons between insulators was no better than predicting none.", "caveats": ["By our own rule, a cell is partly crystallised if its cations' strongest Bragg peak is over half a perfect crystal's. Glassy ones have 0.15 to 0.4 of it, and some lie between.", "The hybrid's gaps of these glasses can miss those of real films by about 2 eV either way. Silica's is 9.9 eV against a measured 8.9 (Afanas'ev and Stesmans, 2000), and MgO's barriers on GaN are 2.3 eV for holes and 0.1 for electrons, against a measured 1.2 and 2.8 (Supardan and colleagues, 2019)."], "against_photoemission": "This very pair wasn't compared. In the check's Ga₂O₃ on GaN, the insulator's conduction edge over the channel's valence edge is 0.38 eV below one group's measured value, and the barrier for holes is within 0.1 eV of one group's measured value. This design may miss by another amount.", "quench_ps": 13.8, "partly_crystallised": false, "strongest_bragg_peak_of_the_cations": 0.211, "barriers_ev": {"electrons": 0.33, "holes": 1.643}, "r2scan_gap_at_one_k_point_ev": 2.296, "largest_force_left_ev_angstrom": 0.124, "structure_from_learned_potential": {"lattice_angstrom": [[9.567, 5.524, 0.0], [-9.567, 5.524, 0.0], [0.0, 0.0, 46.282]], "sites_fractional": [["Ga", 0.0011, 0.4996, 0.6058], ["Ga", 0.1684, 0.836, 0.605], ["Ga", 0.9994, 0.0026, 0.6074], ["Ga", 0.1649, 0.3327, 0.6053], ["Ga", 0.3378, 0.6691, 0.6086], ["Ga", 0.3298, 0.1693, 0.6038], ["Ga", 0.5017, 0.4996, 0.6065], ["Ga", 0.6725, 0.8309, 0.606], ["Ga", 0.4964, 0.0, 0.6057], ["Ga", 0.6647, 0.3284, 0.6066], ["Ga", 0.8331, 0.6643, 0.6064], ["Ga", 0.8307, 0.1605, 0.6058], ["N", 0.1704, 0.668, 0.5928], ["N", 0.3321, 0.0016, 0.5915], ["N", 0.1627, 0.1673, 0.5912], ["N", 0.3342, 0.5013, 0.5932], ["N", 0.5027, 0.8334, 0.594], ["N", 0.5006, 0.3331, 0.5922], ["N", 0.6679, 0.6627, 0.5916], ["N", 0.8345, 0.9977, 0.5913], ["N", 0.665, 0.1629, 0.5918], ["N", 0.8332, 0.4971, 0.5929], ["N", 0.9992, 0.8343, 0.5932], ["N", 0.997, 0.3319, 0.5927], ["Ga", 0.1678, 0.6668, 0.5505], ["Ga", 0.3334, 0.0002, 0.5496], ["Ga", 0.1653, 0.1663, 0.5497], ["Ga", 0.3339, 0.5007, 0.5507], ["Ga", 0.5005, 0.8331, 0.5509], ["Ga", 0.5007, 0.3339, 0.5502], ["Ga", 0.6669, 0.6661, 0.55], ["Ga", 0.8338, 0.9997, 0.55], ["Ga", 0.6666, 0.1662, 0.5501], ["Ga", 0.8331, 0.4995, 0.5505], ["Ga", 0.9995, 0.8339, 0.5506], ["Ga", 0.9992, 0.3328, 0.5503], ["N", 0.0, 0.5, 0.5363], ["N", 0.1667, 0.8333, 0.5363], ["N", 0.0, 0.0, 0.5363], ["N", 0.1667, 0.3333, 0.5363], ["N", 0.3333, 0.6667, 0.5363], ["N", 0.3333, 0.1667, 0.5363], ["N", 0.5, 0.5, 0.5363], ["N", 0.6667, 0.8333, 0.5363], ["N", 0.5, 0.0, 0.5363], ["N", 0.6667, 0.3333, 0.5363], ["N", 0.8333, 0.6667, 0.5363], ["N", 0.8333, 0.1667, 0.5363], ["Ga", 0.0, 0.5, 0.494], ["Ga", 0.1667, 0.8333, 0.494], ["Ga", 0.0, 0.0, 0.494], ["Ga", 0.1667, 0.3333, 0.494], ["Ga", 0.3333, 0.6667, 0.494], ["Ga", 0.3333, 0.1667, 0.494], ["Ga", 0.5, 0.5, 0.494], ["Ga", 0.6667, 0.8333, 0.494], ["Ga", 0.5, 0.0, 0.494], ["Ga", 0.6667, 0.3333, 0.494], ["Ga", 0.8333, 0.6667, 0.494], ["Ga", 0.8333, 0.1667, 0.494], ["N", 0.1667, 0.6667, 0.4802], ["N", 0.3333, 1.0, 0.4802], ["N", 0.1667, 0.1667, 0.4802], ["N", 0.3333, 0.5, 0.4802], ["N", 0.5, 0.8333, 0.4802], ["N", 0.5, 0.3333, 0.4802], ["N", 0.6667, 0.6667, 0.4802], ["N", 0.8333, 1.0, 0.4802], ["N", 0.6667, 0.1667, 0.4802], ["N", 0.8333, 0.5, 0.4802], ["N", 0.0, 0.8333, 0.4802], ["N", 1.0, 0.3333, 0.4802], ["Ga", 0.1667, 0.6667, 0.4379], ["Ga", 0.3333, 1.0, 0.4379], ["Ga", 0.1667, 0.1667, 0.4379], ["Ga", 0.3333, 0.5, 0.4379], ["Ga", 0.5, 0.8333, 0.4379], ["Ga", 0.5, 0.3333, 0.4379], ["Ga", 0.6667, 0.6667, 0.4379], ["Ga", 0.8333, 1.0, 0.4379], ["Ga", 0.6667, 0.1667, 0.4379], ["Ga", 0.8333, 0.5, 0.4379], ["Ga", 0.0, 0.8333, 0.4379], ["Ga", 1.0, 0.3333, 0.4379], ["N", 0.0, 0.5, 0.4241], ["N", 0.1667, 0.8333, 0.4241], ["N", 0.0, 0.0, 0.4241], ["N", 0.1667, 0.3333, 0.4241], ["N", 0.3333, 0.6667, 0.4241], ["N", 0.3333, 0.1667, 0.4241], ["N", 0.5, 0.5, 0.4241], ["N", 0.6667, 0.8333, 0.4241], ["N", 0.5, 0.0, 0.4241], ["N", 0.6667, 0.3333, 0.4241], ["N", 0.8333, 0.6667, 0.4241], ["N", 0.8333, 0.1667, 0.4241], ["Ga", 0.0, 0.5, 0.3818], ["Ga", 0.1667, 0.8333, 0.3818], ["Ga", 0.0, 0.0, 0.3818], ["Ga", 0.1667, 0.3333, 0.3818], ["Ga", 0.3333, 0.6667, 0.3818], ["Ga", 0.3333, 0.1667, 0.3818], ["Ga", 0.5, 0.5, 0.3818], ["Ga", 0.6667, 0.8333, 0.3818], ["Ga", 0.5, 0.0, 0.3818], ["Ga", 0.6667, 0.3333, 0.3818], ["Ga", 0.8333, 0.6667, 0.3818], ["Ga", 0.8333, 0.1667, 0.3818], ["N", 0.1667, 0.6667, 0.3679], ["N", 0.3333, 1.0, 0.3679], ["N", 0.1667, 0.1667, 0.3679], ["N", 0.3333, 0.5, 0.3679], ["N", 0.5, 0.8333, 0.3679], ["N", 0.5, 0.3333, 0.3679], ["N", 0.6667, 0.6667, 0.3679], ["N", 0.8333, 1.0, 0.3679], ["N", 0.6667, 0.1667, 0.3679], ["N", 0.8333, 0.5, 0.3679], ["N", 0.0, 0.8333, 0.3679], ["N", 1.0, 0.3333, 0.3679], ["H", 0.3333, 1.0, 0.3459], ["H", 0.1667, 0.1667, 0.3459], ["H", 0.3333, 0.5, 0.3459], ["H", 0.5, 0.8333, 0.3459], ["H", 0.6667, 0.6667, 0.3459], ["H", 0.6667, 0.1667, 0.3459], ["H", 0.8333, 0.5, 0.3459], ["H", 0.0, 0.8333, 0.3459], ["H", 1.0, 0.3333, 0.3459], ["Ga", 0.0034, 0.5019, 0.0006], ["Ga", 0.1679, 0.8356, 0.0023], ["Ga", 0.9972, 0.9973, 0.0016], ["Ga", 0.1612, 0.3283, 0.9988], ["Ga", 0.3336, 0.6676, 0.001], ["Ga", 0.3304, 0.1613, 0.001], ["Ga", 0.4953, 0.4932, 0.998], ["Ga", 0.6681, 0.8299, 0.9989], ["Ga", 0.5022, 0.9991, 0.999], ["Ga", 0.6718, 0.3361, 0.9989], ["Ga", 0.8355, 0.6671, 0.0015], ["Ga", 0.8337, 0.1657, 0.0005], ["N", 0.1685, 0.6688, 0.0149], ["N", 0.3376, 0.9997, 0.0144], ["N", 0.1646, 0.1645, 0.0146], ["N", 0.3303, 0.4967, 0.0126], ["N", 0.5037, 0.8331, 0.0135], ["N", 0.501, 0.3303, 0.0127], ["N", 0.6623, 0.6608, 0.013], ["N", 0.8301, 0.9972, 0.014], ["N", 0.6672, 0.1678, 0.0131], ["N", 0.8354, 0.5005, 0.0143], ["N", 0.0004, 0.8336, 0.0153], ["N", 0.0, 0.3331, 0.0141], ["Ga", 0.1669, 0.6666, 0.0565], ["Ga", 0.3346, 0.0002, 0.0563], ["Ga", 0.1664, 0.1668, 0.0562], ["Ga", 0.3329, 0.4991, 0.0553], ["Ga", 0.501, 0.8337, 0.0557], ["Ga", 0.5007, 0.3334, 0.0554], ["Ga", 0.6654, 0.6657, 0.0555], ["Ga", 0.8325, 0.9994, 0.0561], ["Ga", 0.6667, 0.1671, 0.0555], ["Ga", 0.8336, 0.4997, 0.0561], ["Ga", 0.0001, 0.8334, 0.0568], ["Ga", 0.0005, 0.3335, 0.056], ["N", 0.0, 0.5, 0.0699], ["N", 0.1667, 0.8333, 0.0699], ["N", 0.0, 0.0, 0.0699], ["N", 0.1667, 0.3333, 0.0699], ["N", 0.3333, 0.6667, 0.0699], ["N", 0.3333, 0.1667, 0.0699], ["N", 0.5, 0.5, 0.0699], ["N", 0.6667, 0.8333, 0.0699], ["N", 0.5, 0.0, 0.0699], ["N", 0.6667, 0.3333, 0.0699], ["N", 0.8333, 0.6667, 0.0699], ["N", 0.8333, 0.1667, 0.0699], ["Ga", 0.0, 0.5, 0.1122], ["Ga", 0.1667, 0.8333, 0.1122], ["Ga", 0.0, 0.0, 0.1122], ["Ga", 0.1667, 0.3333, 0.1122], ["Ga", 0.3333, 0.6667, 0.1122], ["Ga", 0.3333, 0.1667, 0.1122], ["Ga", 0.5, 0.5, 0.1122], ["Ga", 0.6667, 0.8333, 0.1122], ["Ga", 0.5, 0.0, 0.1122], ["Ga", 0.6667, 0.3333, 0.1122], ["Ga", 0.8333, 0.6667, 0.1122], ["Ga", 0.8333, 0.1667, 0.1122], ["N", 0.1667, 0.6667, 0.1261], ["N", 0.3333, 1.0, 0.1261], ["N", 0.1667, 0.1667, 0.1261], ["N", 0.3333, 0.5, 0.1261], ["N", 0.5, 0.8333, 0.1261], ["N", 0.5, 0.3333, 0.1261], ["N", 0.6667, 0.6667, 0.1261], ["N", 0.8333, 1.0, 0.1261], ["N", 0.6667, 0.1667, 0.1261], ["N", 0.8333, 0.5, 0.1261], ["N", 0.0, 0.8333, 0.1261], ["N", 1.0, 0.3333, 0.1261], ["Ga", 0.1667, 0.6667, 0.1683], ["Ga", 0.3333, 1.0, 0.1683], ["Ga", 0.1667, 0.1667, 0.1683], ["Ga", 0.3333, 0.5, 0.1683], ["Ga", 0.5, 0.8333, 0.1683], ["Ga", 0.5, 0.3333, 0.1683], ["Ga", 0.6667, 0.6667, 0.1683], ["Ga", 0.8333, 1.0, 0.1683], ["Ga", 0.6667, 0.1667, 0.1683], ["Ga", 0.8333, 0.5, 0.1683], ["Ga", 0.0, 0.8333, 0.1683], ["Ga", 1.0, 0.3333, 0.1683], ["N", 0.0, 0.5, 0.1822], ["N", 0.1667, 0.8333, 0.1822], ["N", 0.0, 0.0, 0.1822], ["N", 0.1667, 0.3333, 0.1822], ["N", 0.3333, 0.6667, 0.1822], ["N", 0.3333, 0.1667, 0.1822], ["N", 0.5, 0.5, 0.1822], ["N", 0.6667, 0.8333, 0.1822], ["N", 0.5, 0.0, 0.1822], ["N", 0.6667, 0.3333, 0.1822], ["N", 0.8333, 0.6667, 0.1822], ["N", 0.8333, 0.1667, 0.1822], ["Ga", 0.0, 0.5, 0.2245], ["Ga", 0.1667, 0.8333, 0.2245], ["Ga", 0.0, 0.0, 0.2245], ["Ga", 0.1667, 0.3333, 0.2245], ["Ga", 0.3333, 0.6667, 0.2245], ["Ga", 0.3333, 0.1667, 0.2245], ["Ga", 0.5, 0.5, 0.2245], ["Ga", 0.6667, 0.8333, 0.2245], ["Ga", 0.5, 0.0, 0.2245], ["Ga", 0.6667, 0.3333, 0.2245], ["Ga", 0.8333, 0.6667, 0.2245], ["Ga", 0.8333, 0.1667, 0.2245], ["N", 0.1667, 0.6667, 0.2383], ["N", 0.3333, 1.0, 0.2383], ["N", 0.1667, 0.1667, 0.2383], ["N", 0.3333, 0.5, 0.2383], ["N", 0.5, 0.8333, 0.2383], ["N", 0.5, 0.3333, 0.2383], ["N", 0.6667, 0.6667, 0.2383], ["N", 0.8333, 1.0, 0.2383], ["N", 0.6667, 0.1667, 0.2383], ["N", 0.8333, 0.5, 0.2383], ["N", 0.0, 0.8333, 0.2383], ["N", 1.0, 0.3333, 0.2383], ["H", 0.3333, 1.0, 0.2603], ["H", 0.1667, 0.1667, 0.2603], ["H", 0.3333, 0.5, 0.2603], ["H", 0.5, 0.8333, 0.2603], ["H", 0.6667, 0.6667, 0.2603], ["H", 0.6667, 0.1667, 0.2603], ["H", 0.8333, 0.5, 0.2603], ["H", 0.0, 0.8333, 0.2603], ["H", 1.0, 0.3333, 0.2603], ["O", 0.9094, 0.9262, 0.8475], ["Ga", 0.1721, 0.4928, 0.663], ["O", 0.09, 0.7823, 0.7778], ["Ga", 0.7071, 0.914, 0.7739], ["O", 0.0101, 0.8817, 0.7434], ["Ga", 0.3341, 0.0285, 0.8055], ["O", 0.2795, 0.3249, 0.6928], ["Ga", 0.6243, 0.3255, 0.6812], ["O", 0.6971, 0.6134, 0.9167], ["O", 0.4185, 0.7446, 0.8535], ["O", 0.6324, 0.6853, 0.8359], ["B", 0.7603, 0.4561, 0.76], ["Ga", 0.7913, 0.1493, 0.8845], ["O", 0.5052, 0.0808, 0.7393], ["Ga", 0.4052, 0.89, 0.7463], ["Ga", 0.5022, 0.0542, 0.9233], ["B", 0.0693, 0.6313, 0.8366], ["O", 0.1095, 0.1969, 0.8647], ["O", 0.1685, 0.8414, 0.962], ["Ga", 0.5127, 0.9266, 0.8375], ["O", 0.6509, 0.4753, 0.7678], ["O", 0.1442, 0.2896, 0.9594], ["Ga", 0.7035, 0.6704, 0.6683], ["O", 0.2528, 0.6871, 0.7534], ["Ga", 0.693, 0.1762, 0.7322], ["Ga", 0.6527, 0.1079, 0.6633], ["O", 0.0454, 0.233, 0.7431], ["Ga", 0.183, 0.6653, 0.7154], ["Ga", 0.2267, 0.2486, 0.8311], ["O", 0.8006, 0.0903, 0.7402], ["O", 0.3083, 0.4378, 0.8473], ["O", 0.8759, 0.3096, 0.8605], ["Ga", 0.5329, 0.3214, 0.8254], ["O", 0.897, 0.9981, 0.7871], ["O", 0.6258, 0.4806, 0.6938], ["Ga", 0.9832, 0.9248, 0.8109], ["O", 0.842, 0.68, 0.962], ["O", 0.8051, 0.12, 0.6444], ["O", 0.1715, 0.0318, 0.8126], ["O", 0.3727, 0.0914, 0.9093], ["Ga", 0.6759, 0.6124, 0.8003], ["O", 0.1682, 0.2741, 0.7968], ["Ga", 0.4541, 0.468, 0.6823], ["O", 0.8798, 0.7234, 0.8017], ["O", 0.1801, 0.0247, 0.6918], ["O", 0.1775, 0.5081, 0.8894], ["O", 0.6613, 0.2873, 0.6449], ["Ga", 0.5088, 0.5378, 0.9228], ["Ga", 0.0221, 0.0183, 0.8834], ["B", 0.9475, 0.6855, 0.7815], ["O", 0.0079, 0.6193, 0.8641], ["O", 0.171, 0.8432, 0.6457], ["Ga", 0.8216, 0.8121, 0.9352], ["O", 0.3854, 0.4761, 0.7499], ["B", 0.9295, 0.1417, 0.7255], ["O", 0.4695, 0.0016, 0.646], ["Ga", 0.9892, 0.4537, 0.8855], ["O", 0.3338, 0.6972, 0.9614], ["Ga", 0.1675, 0.6827, 0.9471], ["O", 0.5439, 0.8433, 0.7505], ["O", 0.7539, 0.3445, 0.7486], ["O", 0.7198, 0.2355, 0.6945], ["Ga", 0.9902, 0.2002, 0.7849], ["O", 0.2964, 0.158, 0.6429], ["O", 0.6813, 0.1776, 0.9113], ["O", 0.3782, 0.2383, 0.8498], ["O", 0.9951, 0.8264, 0.9163], ["Ga", 0.3383, 0.0799, 0.8711], ["O", 0.3222, 0.2266, 0.7443], ["O", 0.6386, 0.9208, 0.8113], ["O", 0.2958, 0.1325, 0.9617], ["O", 0.5205, 0.9895, 0.9596], ["Ga", 0.7268, 0.8781, 0.8422], ["O", 0.0171, 0.5248, 0.8175], ["O", 0.7124, 0.3606, 0.9588], ["O", 0.1967, 0.7325, 0.9084], ["Ga", 0.3172, 0.0202, 0.6622], ["O", 0.842, 0.825, 0.69], ["Ga", 0.1361, 0.9737, 0.9421], ["O", 0.9478, 0.2557, 0.9098], ["Ga", 0.4736, 0.7799, 0.6806], ["O", 0.8645, 0.9737, 0.9095], ["Ga", 0.5075, 0.8154, 0.9414], ["O", 0.5294, 0.654, 0.6916], ["Ga", 0.7851, 0.5304, 0.9373], ["Ga", 0.2237, 0.3719, 0.8824], ["Ga", 0.0808, 0.7779, 0.8881], ["Ga", 0.9788, 0.138, 0.9377], ["O", 0.0004, 0.033, 0.6471], ["Ga", 0.4509, 0.3581, 0.7703], ["Ga", 0.0121, 0.8694, 0.7039], ["O", 0.4516, 0.2096, 0.7931], ["O", 0.0325, 0.5255, 0.6464], ["Ga", 0.233, 0.3276, 0.7315], ["O", 0.8788, 0.4657, 0.9143], ["O", 0.161, 0.5016, 0.7018], ["O", 0.3559, 0.8159, 0.704], ["O", 0.711, 0.8158, 0.6438], ["O", 0.8562, 0.2331, 0.7972], ["O", 0.1329, 0.1186, 0.9187], ["O", 0.6472, 0.7196, 0.774], ["Ga", 0.8238, 0.9772, 0.6688], ["O", 0.3377, 0.6586, 0.6497], ["O", 0.3572, 0.3755, 0.9073], ["Ga", 0.3545, 0.106, 0.7231], ["O", 0.8484, 0.6489, 0.6468], ["Ga", 0.8517, 0.3543, 0.8222], ["O", 0.3823, 0.9061, 0.7901], ["O", 0.6797, 0.9924, 0.8634], ["O", 0.9755, 0.9754, 0.9615], ["O", 0.4927, 0.4575, 0.8076], ["O", 0.6391, 0.949, 0.6827], ["Ga", 0.1592, 0.1738, 0.666], ["Ga", 0.3435, 0.7071, 0.8909], ["O", 0.1608, 0.336, 0.6457], ["O", 0.5343, 0.5111, 0.6455], ["Ga", 0.4349, 0.6025, 0.8314], ["O", 0.0466, 0.7094, 0.6998], ["O", 0.2475, 0.9328, 0.7427], ["O", 0.0249, 0.5198, 0.9614], ["O", 0.4581, 0.6638, 0.9139], ["O", 0.3646, 0.6375, 0.7981], ["Ga", 0.4582, 0.6566, 0.7629], ["O", 0.8939, 0.5699, 0.7656], ["O", 0.6632, 0.8133, 0.9579], ["O", 0.4463, 0.1641, 0.6885], ["O", 0.9511, 0.1126, 0.6985], ["Ga", 0.0189, 0.6768, 0.6604], ["B", 0.1163, 0.8699, 0.7539], ["Ga", 0.8261, 0.2988, 0.9372], ["O", 0.7176, 0.4058, 0.8265], ["Ga", 0.2903, 0.276, 0.9417], ["O", 0.4592, 0.4464, 0.9588], ["O", 0.147, 0.9501, 0.8707], ["O", 0.4714, 0.8876, 0.908], ["Ga", 0.2456, 0.7137, 0.794], ["O", 0.4294, 0.0329, 0.8422], ["O", 0.8513, 0.1739, 0.9608], ["O", 0.1873, 0.7493, 0.8294]]}, "structure_after_r2scan": {"lattice_angstrom": [[9.567, 5.524, 0.0], [-9.567, 5.524, 0.0], [0.0, 0.0, 46.282]], "sites_fractional": [["Ga", 0.0012, 0.5027, 0.6058], ["Ga", 0.1691, 0.839, 0.6051], ["Ga", 0.9998, 0.0058, 0.6072], ["Ga", 0.1651, 0.3356, 0.6058], ["Ga", 0.338, 0.6719, 0.6086], ["Ga", 0.3299, 0.1727, 0.6038], ["Ga", 0.5017, 0.5025, 0.6065], ["Ga", 0.6722, 0.8338, 0.6059], ["Ga", 0.4967, 0.0032, 0.606], ["Ga", 0.6651, 0.3316, 0.6062], ["Ga", 0.8331, 0.6673, 0.6064], ["Ga", 0.8307, 0.1635, 0.6057], ["N", 0.1708, 0.6708, 0.5928], ["N", 0.3327, 0.0048, 0.5916], ["N", 0.1628, 0.1706, 0.5912], ["N", 0.3342, 0.504, 0.5933], ["N", 0.5027, 0.8365, 0.594], ["N", 0.5008, 0.3361, 0.5922], ["N", 0.6682, 0.6658, 0.5917], ["N", 0.8345, 0.0005, 0.5913], ["N", 0.665, 0.1656, 0.5917], ["N", 0.8337, 0.5004, 0.5928], ["N", 0.9997, 0.8369, 0.5932], ["N", 0.9974, 0.3348, 0.5928], ["Ga", 0.1679, 0.6673, 0.5505], ["Ga", 0.3335, 0.0006, 0.5497], ["Ga", 0.1653, 0.1669, 0.5497], ["Ga", 0.3337, 0.5009, 0.5508], ["Ga", 0.5003, 0.8335, 0.551], ["Ga", 0.5006, 0.3342, 0.5501], ["Ga", 0.667, 0.6665, 0.5501], ["Ga", 0.8337, 0.0, 0.55], ["Ga", 0.6665, 0.1664, 0.5501], ["Ga", 0.8333, 0.5, 0.5504], ["Ga", 0.9995, 0.8342, 0.5506], ["Ga", 0.9994, 0.3332, 0.5504], ["N", 0.0, 0.5, 0.5363], ["N", 0.1667, 0.8333, 0.5363], ["N", 0.0, 0.0, 0.5363], ["N", 0.1667, 0.3333, 0.5363], ["N", 0.3333, 0.6667, 0.5363], ["N", 0.3333, 0.1667, 0.5363], ["N", 0.5, 0.5, 0.5363], ["N", 0.6667, 0.8333, 0.5363], ["N", 0.5, 0.0, 0.5363], ["N", 0.6667, 0.3333, 0.5363], ["N", 0.8333, 0.6667, 0.5363], ["N", 0.8333, 0.1667, 0.5363], ["Ga", 0.0, 0.5, 0.494], ["Ga", 0.1667, 0.8333, 0.494], ["Ga", 0.0, 0.0, 0.494], ["Ga", 0.1667, 0.3333, 0.494], ["Ga", 0.3333, 0.6667, 0.494], ["Ga", 0.3333, 0.1667, 0.494], ["Ga", 0.5, 0.5, 0.494], ["Ga", 0.6667, 0.8333, 0.494], ["Ga", 0.5, 0.0, 0.494], ["Ga", 0.6667, 0.3333, 0.494], ["Ga", 0.8333, 0.6667, 0.494], ["Ga", 0.8333, 0.1667, 0.494], ["N", 0.1667, 0.6667, 0.4802], ["N", 0.3333, 1.0, 0.4802], ["N", 0.1667, 0.1667, 0.4802], ["N", 0.3333, 0.5, 0.4802], ["N", 0.5, 0.8333, 0.4802], ["N", 0.5, 0.3333, 0.4802], ["N", 0.6667, 0.6667, 0.4802], ["N", 0.8333, 1.0, 0.4802], ["N", 0.6667, 0.1667, 0.4802], ["N", 0.8333, 0.5, 0.4802], ["N", 0.0, 0.8333, 0.4802], ["N", 1.0, 0.3333, 0.4802], ["Ga", 0.1667, 0.6667, 0.4379], ["Ga", 0.3333, 1.0, 0.4379], ["Ga", 0.1667, 0.1667, 0.4379], ["Ga", 0.3333, 0.5, 0.4379], ["Ga", 0.5, 0.8333, 0.4379], ["Ga", 0.5, 0.3333, 0.4379], ["Ga", 0.6667, 0.6667, 0.4379], ["Ga", 0.8333, 1.0, 0.4379], ["Ga", 0.6667, 0.1667, 0.4379], ["Ga", 0.8333, 0.5, 0.4379], ["Ga", 0.0, 0.8333, 0.4379], ["Ga", 1.0, 0.3333, 0.4379], ["N", 0.0, 0.5, 0.4241], ["N", 0.1667, 0.8333, 0.4241], ["N", 0.0, 0.0, 0.4241], ["N", 0.1667, 0.3333, 0.4241], ["N", 0.3333, 0.6667, 0.4241], ["N", 0.3333, 0.1667, 0.4241], ["N", 0.5, 0.5, 0.4241], ["N", 0.6667, 0.8333, 0.4241], ["N", 0.5, 0.0, 0.4241], ["N", 0.6667, 0.3333, 0.4241], ["N", 0.8333, 0.6667, 0.4241], ["N", 0.8333, 0.1667, 0.4241], ["Ga", 0.0, 0.5, 0.3818], ["Ga", 0.1667, 0.8333, 0.3818], ["Ga", 0.0, 0.0, 0.3818], ["Ga", 0.1667, 0.3333, 0.3818], ["Ga", 0.3333, 0.6667, 0.3818], ["Ga", 0.3333, 0.1667, 0.3818], ["Ga", 0.5, 0.5, 0.3818], ["Ga", 0.6667, 0.8333, 0.3818], ["Ga", 0.5, 0.0, 0.3818], ["Ga", 0.6667, 0.3333, 0.3818], ["Ga", 0.8333, 0.6667, 0.3818], ["Ga", 0.8333, 0.1667, 0.3818], ["N", 0.1667, 0.6667, 0.3679], ["N", 0.3333, 1.0, 0.3679], ["N", 0.1667, 0.1667, 0.3679], ["N", 0.3333, 0.5, 0.3679], ["N", 0.5, 0.8333, 0.3679], ["N", 0.5, 0.3333, 0.3679], ["N", 0.6667, 0.6667, 0.3679], ["N", 0.8333, 1.0, 0.3679], ["N", 0.6667, 0.1667, 0.3679], ["N", 0.8333, 0.5, 0.3679], ["N", 0.0, 0.8333, 0.3679], ["N", 1.0, 0.3333, 0.3679], ["H", 0.3333, 1.0, 0.3459], ["H", 0.1667, 0.1667, 0.3459], ["H", 0.3333, 0.5, 0.3459], ["H", 0.5, 0.8333, 0.3459], ["H", 0.6667, 0.6667, 0.3459], ["H", 0.6667, 0.1667, 0.3459], ["H", 0.8333, 0.5, 0.3459], ["H", 0.0, 0.8333, 0.3459], ["H", 1.0, 0.3333, 0.3459], ["Ga", 0.0026, 0.5016, 0.0008], ["Ga", 0.1673, 0.8361, 0.0023], ["Ga", 0.9969, 0.9982, 0.0017], ["Ga", 0.1616, 0.3292, 0.999], ["Ga", 0.3331, 0.6683, 0.0011], ["Ga", 0.3303, 0.1621, 0.0011], ["Ga", 0.4954, 0.4943, 0.9982], ["Ga", 0.6676, 0.8308, 0.9989], ["Ga", 0.5022, 0.0002, 0.9993], ["Ga", 0.6714, 0.3374, 0.9988], ["Ga", 0.8351, 0.6679, 0.0014], ["Ga", 0.8336, 0.1666, 0.0007], ["N", 0.1678, 0.6691, 0.0149], ["N", 0.3371, 0.0001, 0.0144], ["N", 0.1646, 0.1652, 0.0147], ["N", 0.3305, 0.4978, 0.0126], ["N", 0.5034, 0.8338, 0.0135], ["N", 0.5008, 0.331, 0.0127], ["N", 0.6624, 0.662, 0.013], ["N", 0.8298, 0.9978, 0.014], ["N", 0.6673, 0.1692, 0.0131], ["N", 0.8353, 0.5015, 0.0143], ["N", 1.0, 0.8343, 0.0152], ["N", 0.0002, 0.3337, 0.0142], ["Ga", 0.1667, 0.6668, 0.0566], ["Ga", 0.3345, 0.0003, 0.0564], ["Ga", 0.1663, 0.1669, 0.0563], ["Ga", 0.3328, 0.4992, 0.0554], ["Ga", 0.501, 0.8338, 0.0558], ["Ga", 0.5007, 0.3334, 0.0555], ["Ga", 0.6654, 0.6659, 0.0556], ["Ga", 0.8324, 0.9995, 0.0561], ["Ga", 0.6666, 0.1673, 0.0556], ["Ga", 0.8335, 0.4999, 0.0561], ["Ga", 0.9999, 0.8335, 0.0568], ["Ga", 0.0006, 0.3335, 0.0561], ["N", 0.0, 0.5, 0.0699], ["N", 0.1667, 0.8333, 0.0699], ["N", 0.0, 0.0, 0.0699], ["N", 0.1667, 0.3333, 0.0699], ["N", 0.3333, 0.6667, 0.0699], ["N", 0.3333, 0.1667, 0.0699], ["N", 0.5, 0.5, 0.0699], ["N", 0.6667, 0.8333, 0.0699], ["N", 0.5, 0.0, 0.0699], ["N", 0.6667, 0.3333, 0.0699], ["N", 0.8333, 0.6667, 0.0699], ["N", 0.8333, 0.1667, 0.0699], ["Ga", 0.0, 0.5, 0.1122], ["Ga", 0.1667, 0.8333, 0.1122], ["Ga", 0.0, 0.0, 0.1122], ["Ga", 0.1667, 0.3333, 0.1122], ["Ga", 0.3333, 0.6667, 0.1122], ["Ga", 0.3333, 0.1667, 0.1122], ["Ga", 0.5, 0.5, 0.1122], ["Ga", 0.6667, 0.8333, 0.1122], ["Ga", 0.5, 0.0, 0.1122], ["Ga", 0.6667, 0.3333, 0.1122], ["Ga", 0.8333, 0.6667, 0.1122], ["Ga", 0.8333, 0.1667, 0.1122], ["N", 0.1667, 0.6667, 0.1261], ["N", 0.3333, 1.0, 0.1261], ["N", 0.1667, 0.1667, 0.1261], ["N", 0.3333, 0.5, 0.1261], ["N", 0.5, 0.8333, 0.1261], ["N", 0.5, 0.3333, 0.1261], ["N", 0.6667, 0.6667, 0.1261], ["N", 0.8333, 1.0, 0.1261], ["N", 0.6667, 0.1667, 0.1261], ["N", 0.8333, 0.5, 0.1261], ["N", 0.0, 0.8333, 0.1261], ["N", 1.0, 0.3333, 0.1261], ["Ga", 0.1667, 0.6667, 0.1683], ["Ga", 0.3333, 1.0, 0.1683], ["Ga", 0.1667, 0.1667, 0.1683], ["Ga", 0.3333, 0.5, 0.1683], ["Ga", 0.5, 0.8333, 0.1683], ["Ga", 0.5, 0.3333, 0.1683], ["Ga", 0.6667, 0.6667, 0.1683], ["Ga", 0.8333, 1.0, 0.1683], ["Ga", 0.6667, 0.1667, 0.1683], ["Ga", 0.8333, 0.5, 0.1683], ["Ga", 0.0, 0.8333, 0.1683], ["Ga", 1.0, 0.3333, 0.1683], ["N", 0.0, 0.5, 0.1822], ["N", 0.1667, 0.8333, 0.1822], ["N", 0.0, 0.0, 0.1822], ["N", 0.1667, 0.3333, 0.1822], ["N", 0.3333, 0.6667, 0.1822], ["N", 0.3333, 0.1667, 0.1822], ["N", 0.5, 0.5, 0.1822], ["N", 0.6667, 0.8333, 0.1822], ["N", 0.5, 0.0, 0.1822], ["N", 0.6667, 0.3333, 0.1822], ["N", 0.8333, 0.6667, 0.1822], ["N", 0.8333, 0.1667, 0.1822], ["Ga", 0.0, 0.5, 0.2245], ["Ga", 0.1667, 0.8333, 0.2245], ["Ga", 0.0, 0.0, 0.2245], ["Ga", 0.1667, 0.3333, 0.2245], ["Ga", 0.3333, 0.6667, 0.2245], ["Ga", 0.3333, 0.1667, 0.2245], ["Ga", 0.5, 0.5, 0.2245], ["Ga", 0.6667, 0.8333, 0.2245], ["Ga", 0.5, 0.0, 0.2245], ["Ga", 0.6667, 0.3333, 0.2245], ["Ga", 0.8333, 0.6667, 0.2245], ["Ga", 0.8333, 0.1667, 0.2245], ["N", 0.1667, 0.6667, 0.2383], ["N", 0.3333, 1.0, 0.2383], ["N", 0.1667, 0.1667, 0.2383], ["N", 0.3333, 0.5, 0.2383], ["N", 0.5, 0.8333, 0.2383], ["N", 0.5, 0.3333, 0.2383], ["N", 0.6667, 0.6667, 0.2383], ["N", 0.8333, 1.0, 0.2383], ["N", 0.6667, 0.1667, 0.2383], ["N", 0.8333, 0.5, 0.2383], ["N", 0.0, 0.8333, 0.2383], ["N", 1.0, 0.3333, 0.2383], ["H", 0.3333, 1.0, 0.2603], ["H", 0.1667, 0.1667, 0.2603], ["H", 0.3333, 0.5, 0.2603], ["H", 0.5, 0.8333, 0.2603], ["H", 0.6667, 0.6667, 0.2603], ["H", 0.6667, 0.1667, 0.2603], ["H", 0.8333, 0.5, 0.2603], ["H", 0.0, 0.8333, 0.2603], ["H", 1.0, 0.3333, 0.2603], ["O", 0.913, 0.9313, 0.848], ["Ga", 0.1723, 0.5011, 0.6632], ["O", 0.0947, 0.8071, 0.7778], ["Ga", 0.7075, 0.9177, 0.7761], ["O", 0.0173, 0.9026, 0.7425], ["Ga", 0.3388, 0.0358, 0.8061], ["O", 0.2818, 0.3337, 0.6934], ["Ga", 0.6266, 0.3368, 0.6805], ["O", 0.696, 0.6173, 0.9165], ["O", 0.4174, 0.7463, 0.8543], ["O", 0.6348, 0.6902, 0.8368], ["B", 0.7734, 0.4703, 0.76], ["Ga", 0.7953, 0.152, 0.8859], ["O", 0.515, 0.0921, 0.7397], ["Ga", 0.4101, 0.8994, 0.7464], ["Ga", 0.5047, 0.0583, 0.9237], ["B", 0.0687, 0.6309, 0.8361], ["O", 0.112, 0.2002, 0.8647], ["O", 0.1642, 0.84, 0.962], ["Ga", 0.5183, 0.9316, 0.8408], ["O", 0.661, 0.4839, 0.7684], ["O", 0.1463, 0.292, 0.9595], ["Ga", 0.7037, 0.6786, 0.6685], ["O", 0.252, 0.6964, 0.7536], ["Ga", 0.7033, 0.1916, 0.7322], ["Ga", 0.653, 0.1168, 0.6637], ["O", 0.0539, 0.2394, 0.743], ["Ga", 0.1843, 0.6766, 0.7156], ["Ga", 0.2276, 0.2482, 0.8307], ["O", 0.811, 0.1067, 0.7387], ["O", 0.3138, 0.4404, 0.8472], ["O", 0.8757, 0.3089, 0.8611], ["Ga", 0.5366, 0.3282, 0.8266], ["O", 0.8988, 0.004, 0.7876], ["O", 0.6271, 0.4903, 0.6936], ["Ga", 0.9887, 0.934, 0.8114], ["O", 0.8402, 0.682, 0.9619], ["O", 0.8035, 0.126, 0.6444], ["O", 0.1776, 0.0453, 0.814], ["O", 0.3761, 0.0968, 0.9096], ["Ga", 0.6821, 0.6191, 0.8015], ["O", 0.168, 0.2805, 0.7971], ["Ga", 0.454, 0.4764, 0.6822], ["O", 0.8844, 0.7324, 0.8024], ["O", 0.1791, 0.0343, 0.6906], ["O", 0.1778, 0.5099, 0.8885], ["O", 0.661, 0.2947, 0.6446], ["Ga", 0.5082, 0.5408, 0.9232], ["Ga", 0.0248, 0.0226, 0.8836], ["B", 0.9547, 0.7037, 0.781], ["O", 0.0094, 0.6223, 0.8638], ["O", 0.1719, 0.8496, 0.6456], ["Ga", 0.8212, 0.8159, 0.9353], ["O", 0.3934, 0.4841, 0.7505], ["B", 0.9387, 0.154, 0.7245], ["O", 0.4703, 0.0089, 0.6462], ["Ga", 0.9897, 0.4577, 0.8853], ["O", 0.3312, 0.6985, 0.9615], ["Ga", 0.1639, 0.6811, 0.9473], ["O", 0.5488, 0.8519, 0.7517], ["O", 0.7729, 0.3598, 0.7495], ["O", 0.7224, 0.2485, 0.6943], ["Ga", 0.9915, 0.2058, 0.7842], ["O", 0.2961, 0.1658, 0.6428], ["O", 0.6849, 0.1808, 0.9123], ["O", 0.3819, 0.2426, 0.8505], ["O", 0.9938, 0.8293, 0.9161], ["Ga", 0.3398, 0.0837, 0.8716], ["O", 0.3338, 0.2366, 0.7449], ["O", 0.6397, 0.9257, 0.8133], ["O", 0.2952, 0.1333, 0.9618], ["O", 0.5186, 0.9902, 0.9599], ["Ga", 0.7303, 0.8819, 0.8434], ["O", 0.0169, 0.521, 0.818], ["O", 0.7125, 0.3644, 0.9588], ["O", 0.1924, 0.7305, 0.9087], ["Ga", 0.3168, 0.0291, 0.6622], ["O", 0.842, 0.8343, 0.6899], ["Ga", 0.1356, 0.9751, 0.9423], ["O", 0.952, 0.2616, 0.9106], ["Ga", 0.4766, 0.7899, 0.6806], ["O", 0.8662, 0.9796, 0.9097], ["Ga", 0.5052, 0.8176, 0.9416], ["O", 0.5292, 0.6623, 0.6917], ["Ga", 0.783, 0.5332, 0.9369], ["Ga", 0.2264, 0.3751, 0.882], ["Ga", 0.0797, 0.7796, 0.8881], ["Ga", 0.9808, 0.1422, 0.9381], ["O", 0.9995, 0.0399, 0.6465], ["Ga", 0.4627, 0.3671, 0.7708], ["Ga", 0.0134, 0.8796, 0.7032], ["O", 0.4577, 0.2166, 0.794], ["O", 0.0324, 0.5327, 0.6463], ["Ga", 0.2422, 0.3337, 0.7324], ["O", 0.8791, 0.4707, 0.914], ["O", 0.1586, 0.5128, 0.7016], ["O", 0.3605, 0.8252, 0.7047], ["O", 0.7078, 0.8221, 0.6441], ["O", 0.8538, 0.2319, 0.7974], ["O", 0.1346, 0.121, 0.9188], ["O", 0.6517, 0.7258, 0.7753], ["Ga", 0.8248, 0.9857, 0.6684], ["O", 0.3385, 0.666, 0.6497], ["O", 0.3583, 0.3786, 0.9074], ["Ga", 0.3683, 0.1182, 0.7236], ["O", 0.8483, 0.6562, 0.6469], ["Ga", 0.851, 0.3531, 0.8227], ["O", 0.3827, 0.9147, 0.7891], ["O", 0.6816, 0.9927, 0.8656], ["O", 0.9752, 0.9778, 0.9615], ["O", 0.4992, 0.464, 0.808], ["O", 0.6418, 0.9593, 0.6833], ["Ga", 0.1563, 0.179, 0.6668], ["Ga", 0.3403, 0.7066, 0.8914], ["O", 0.161, 0.3432, 0.6461], ["O", 0.5329, 0.518, 0.6455], ["Ga", 0.4368, 0.6072, 0.8317], ["O", 0.0486, 0.7212, 0.6996], ["O", 0.2524, 0.9447, 0.7413], ["O", 0.0219, 0.5161, 0.9613], ["O", 0.4555, 0.6654, 0.9145], ["O", 0.3702, 0.6452, 0.7982], ["Ga", 0.4654, 0.6636, 0.7632], ["O", 0.905, 0.5911, 0.7642], ["O", 0.6623, 0.8162, 0.9578], ["O", 0.4489, 0.1733, 0.6883], ["O", 0.9611, 0.1252, 0.6974], ["Ga", 0.0191, 0.684, 0.6605], ["B", 0.1225, 0.8898, 0.7531], ["Ga", 0.8318, 0.3069, 0.938], ["O", 0.7209, 0.4094, 0.8275], ["Ga", 0.2915, 0.2774, 0.9416], ["O", 0.4609, 0.4485, 0.9589], ["O", 0.1492, 0.953, 0.8711], ["O", 0.4684, 0.8901, 0.908], ["Ga", 0.2533, 0.7225, 0.7938], ["O", 0.4298, 0.0336, 0.8429], ["O", 0.8524, 0.1771, 0.9611], ["O", 0.1843, 0.7502, 0.8281]]}, "definitions": "The barrier for holes is the channel's valence edge less the insulator's, and that for electrons is the insulator's conduction edge less the channel's. By our own rule, the glass's valence edge passes over one filled level for every 20 anions, which in oxides usually puts it 0.2 to 0.7 eV under the highest, and with nitrogen can put it further. Its conduction edge passes over up to as many empty levels that are spread over fewer than ten atoms.", "run_times": ["r²SCAN and HSE06 on the channel's crystal (4 atoms): 11 s on 16 vCPUs (Intel Xeon).", "melt, quench and vibrations of the glass with PET-MAD, 6 runs (125 atoms): 2,130 to 3,550 s each on 4 vCPUs (AMD EPYC).", "r²SCAN relaxation of the glass in the DFT code, 6 runs (125 atoms): 171 to 814 s each on 16 vCPUs (AMD EPYC, Intel Xeon).", "levels of the glass in the DFT code, once with HSE06 and twice with dielectric-dependent PBE0, 6 runs (125 atoms): 427 to 790 s each on 16 vCPUs (AMD EPYC, Intel Xeon).", "melt and quench of the insulator on the channel with PET-MAD, 10 runs (307 atoms): 1,586 to 2,294 s each on 16 vCPUs (AMD EPYC).", "r²SCAN relaxation of the stack in the DFT code, 10 runs (397 atoms): 339 to 1,345 s each on 16 vCPUs (Intel Xeon)."]}